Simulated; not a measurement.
{"formula": "Li3Cu2FeO6", "space_group": "C2/m", "property": "electric field gradients and quadrupole couplings", "method": {"name": "r²SCAN+U (U = 3 eV on Cu and 2.5 eV on Fe)", "program": "dft", "known_error": "In our tests on 74 crystals, none a known magnet or with a U, 83 quadrupole couplings lay typically 10% from the measured ones, but small ones can be far off, and in four salts with nearly degenerate d orbitals Fe's Mössbauer splittings were mostly 1.6 to 3 times too large."}, "notes": ["The gradients are for atoms at rest. Vzz is the tensor's principal value of largest size. A coupling is the size of eQVzz/h, for the isotope's tabulated quadrupole moment Q (Stone, IAEA, INDC(NDS)-0833, 2021). A site's number counts its element's sites in the structure's order.", "The gradients are those of the magnetic state, whose order, uneven filling of the orbitals or slight distortion can give a site a gradient or an asymmetry that the structure's symmetry forbids. Where it makes a site's atoms differ, the largest is given. An NQR line leaves out the hyperfine field of that order, which would split it.", "The remaining notes are on the crystal's structure and ground state.", "In our tests on ten oxides and oxychlorides of divalent Cu, the gap in r²SCAN with a U missed measured ones by 0.4 eV on average, and was from 1.0 too narrow to 0.4 too wide.", "r²SCAN+U can choose the wrong magnetic order, or give one to a crystal that really has none.", "Where Cu is beyond divalent, the gap and the moments can be false: r²SCAN with a U gave both to LaCuO₃, whose films are paramagnetic metals (Wang et al., arXiv:2504.07369, 2025)."], "caution": "Some of these results are doubtful; see the notes after them.", "values": {"sites": {"Li1": {"Vzz_1e21_V_per_m2": 0.07, "asymmetry": 0.83, "isotope": "7Li", "quadrupole_coupling_size_MHz": 0.068, "highest_NQR_line_MHz": 0.038}, "Li2": {"Vzz_1e21_V_per_m2": -0.048, "asymmetry": 0.45, "isotope": "7Li", "quadrupole_coupling_size_MHz": 0.047, "highest_NQR_line_MHz": 0.024}, "Cu": {"Vzz_1e21_V_per_m2": -0.69, "asymmetry": 0.56, "Vzz_axis": "along a", "isotope": "63Cu", "quadrupole_coupling_size_MHz": 3.66, "highest_NQR_line_MHz": 1.92}, "Fe": {"Vzz_1e21_V_per_m2": 1.35, "asymmetry": 0.18}, "O1": {"Vzz_1e21_V_per_m2": -4.34, "asymmetry": 0.16, "isotope": "17O", "quadrupole_coupling_size_MHz": 2.69, "highest_NQR_line_MHz": 0.802}, "O2": {"Vzz_1e21_V_per_m2": -1.06, "asymmetry": 0.02, "isotope": "17O", "quadrupole_coupling_size_MHz": 0.656, "highest_NQR_line_MHz": 0.197}, "O3": {"Vzz_1e21_V_per_m2": 4.12, "asymmetry": 0.13, "isotope": "17O", "quadrupole_coupling_size_MHz": 2.55, "highest_NQR_line_MHz": 0.763}}}, "structure": {"cell": {"a": 12.737, "b": 2.912, "c": 5.837, "beta": 103.77}, "sites": [["Li", "2a", 0, 0, 0], ["Li", "4i", 0.3292, 0, 0.667], ["Cu", "4i", 0.3329, 0, 0.1649], ["Fe", "2c", 0, 0, 0.5], ["O", "4i", 0.1641, 0, 0.5971], ["O", "4i", 0.1725, 0, 0.0709], ["O", "4i", 0.4961, 0, 0.2572]], "relaxed_in": "r²SCAN+U (U = 3 eV on Cu and 2.5 eV on Fe)", "starting_structure": "a calculated one from the Materials Project"}, "ground_state": {"method": "r²SCAN+U", "program": "dft", "energy_above_hull_meV_per_atom": 18, "magnetic_order": "antiferromagnetic"}, "notes_on_the_results": {"notes": ["By Löwdin's projections, Cu's d orbitals hold 9.08 electrons, and dxy + dx²−y² − (dxz + dyz)/2 − dz² is −0.02, with z along the axis of Vzz. These counts move charge from anions to cations, so they compare only between sites with like neighbours, and to about 0.03 electron. A positive imbalance makes Vzz more positive, but uneven p orbitals, which aren't counted, often outweigh it.", "Where the asymmetry is near 1, Vzz's sign and axis say little."]}, "run_times": {"this_property": ["r²SCAN+U single point with electric field gradients (24 atoms, 180 k-points, spin-polarised): 31 s on 16 vCPUs (AMD EPYC).", "r²SCAN+U single point (24 atoms, 180 k-points, spin-polarised): 54 s on 16 vCPUs (Intel Xeon).", "Together these used 23 vCPU-minutes."]}}